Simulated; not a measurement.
{"formula": "CuAu2F8", "space_group": "P2_1/c", "property": "surface energy and band edges", "of": {"face": "(0 1 1)", "termination": "F, with F at 0.41 Å, Au at 0.89 Å and F at 1.30 Å beneath it as cut"}, "method": {"name": "r²SCAN on a slab, with HSE06 for the band edges that are marked so", "program": "dft", "known_error": "Magnets with a gap are untested, and on ten faces of other crystals ionisation energies were on average 0.8 eV too low in r²SCAN and 0.4 eV off in HSE06, and up to 1.7 and 1.1 too low."}, "notes": ["The slab was started in the crystal's magnetic order, and no other was tried at the face.", "The band edges are the crystal's own, and leave out the face's states in the gap.", "The moments are sizes, for each element's outermost atoms, however deep those lie. Each is within a sphere whose radius is about 0.4 of its atom's shortest bond, so a change in that bond at the face changes the value by that alone.", "The cut isn't flat, but goes round some atoms.", "The cut breaks 3.1 Cu–F (2.25 Å) bonds per nm², besides 3.1 Au–F (2.76 Å) contacts, for the two new faces together.", "The slab's atoms weren't shaken in DFT, so any distortion that orders the orbitals at the face may have been missed. In our tests with a U on six faces whose ions have a choice of orbitals, shaking lowered two surface energies, by 12 and 23%.", "The slab is bare and stoichiometric. A learned potential (PET-OMat) chose its cut and starting positions, from which r²SCAN relaxed it, with its middle held. A reconstruction may have been missed.", "The values leave out spin–orbit coupling.", "The remaining notes are on the crystal's structure and ground state.", "r²SCAN can choose the wrong magnetic order, or give one to a crystal that really has none."], "caution": "The crystal's structure or ground state is in some doubt; see the notes after the results.", "structure": {"cell": {"a": 5.31, "b": 10.902, "c": 7.626, "beta": 136.75}, "sites": [["Cu", "2a", 0, 0, 0], ["Au", "4e", 0.2328, 0.1828, 0.7615], ["F", "4e", 0.082, 0.0273, 0.7944], ["F", "4e", 0.0829, 0.726, 0.2478], ["F", "4e", 0.3722, 0.1626, 0.2281], ["F", "4e", 0.4506, 0.5909, 0.7426]], "relaxed_in": "r²SCAN", "starting_structure": "a guess, made by putting other elements into another crystal's structure, and relaxing or resizing it with learned potentials", "slab": {"atoms": 110, "thickness_A": 23.6, "surface_cell": {"a": 5.31, "b": 12.09, "gamma": 91.2}}}, "values": {"surface_energy_J_per_m2": 0.19, "ionisation_energy_eV": 8.36, "electron_affinity_eV": 7.35, "ionisation_energy_hse06_eV": 10.16, "electron_affinity_hse06_eV": 6.36, "gap_at_face_eV": 0.89, "filled_surface_states_above_valence_top_eV": 0.12, "tensile_surface_stress_averaged_over_directions_N_per_m": 0.2, "outer_atoms_move_out_from_slab_middle_A": {"F": -0.19}, "moment_within_spheres_of_topmost_atoms_μB": {"Cu": 0.76}, "their_moment_within_spheres_in_the_crystal_μB": {"Cu": 0.77}}, "ground_state": {"method": "r²SCAN", "program": "dft", "energy_above_hull_meV_per_atom": 0, "magnetic_order": "ferromagnetic"}, "notes_on_the_results": {"notes": ["The remaining notes are on the crystal's structure and ground state.", "Without a U, the gap in r²SCAN of a compound with moments on an open d shell can be several times too narrow."]}, "run_times": {"this_property": ["The learned potential PET-OMat, first guess at the structure, which DFT may not use (22 atoms): 16 s on 4 vCPUs (AMD EPYC).", "The learned potential PET-OMat, screening and relaxations of candidate slabs, 4 runs: from 67 s (at most 96 atoms, 1 face) to 9.2 min (at most 96 atoms, 13 faces) on 16 vCPUs, summing to 18 min.", "r²SCAN relaxation in a fixed cell, 6 runs (spin-polarised, cell with vacuum): from 26 s (22 atoms, 16 k-points, 6 steps) to 3.4 min (110 atoms, 10 k-points, 5 steps) on 16 vCPUs (AMD EPYC), summing to 8.2 min.", "r²SCAN single point, 13 runs (spin-polarised): from 7 s (22 atoms, 48 k-points) to 3.4 min (110 atoms, 18 k-points, cell with vacuum) on 16 vCPUs, summing to 11 min.", "r²SCAN single point with band energies, 3 runs (spin-polarised, cell with vacuum): from 1.9 min (66 atoms, 8 k-points, bands at 18 k-points) to 6.0 min (110 atoms, 18 k-points, bands at 22 k-points) on 16 vCPUs (AMD EPYC), summing to 11 min.", "r²SCAN single point with band energies (22 atoms, 24 k-points, bands at 1 k-point, spin-polarised): 26 s on 4 vCPUs (Intel Xeon).", "HSE06 single point with band energies (22 atoms, 24 k-points, bands at 2 k-points, spin-polarised): 64 s on 16 vCPUs (AMD EPYC).", "HSE06 single point, 3 runs (spin-polarised, cell with vacuum): from 1.7 min (22 atoms, 16 k-points) to 12 min (66 atoms, 8 k-points) on 16 vCPUs, summing to 19 min.", "Together these used 18 vCPU-hours.", "These runs were for 3 cuts of its faces together."]}}